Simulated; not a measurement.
{"formula": "LaPdGe3", "space_group": "I4mm", "property": "electric field gradients and quadrupole couplings", "method": {"name": "r²SCAN", "program": "our DFT code", "known_error": "In our tests on 74 crystals, 83 quadrupole couplings of various elements lay typically 10% from the measured ones, and within 25% four times in five, though small ones can be far off."}, "notes": ["The gradients are for atoms at rest. Vzz is the tensor's principal value of largest size. A coupling is the size of eQVzz/h, for the isotope's tabulated quadrupole moment Q (Stone, IAEA, INDC(NDS)-0833, 2021). A site's number counts its element's sites in the structure's order.", "The gradient at Pd is what is left of large parts that cancel. In our repeats of gradients over 0.3 × 10²¹ V/m² that passed our other checks, our DFT code's and VASP's sizes differed by over a quarter at 3 of 36 sites of Pd and 12 of 55 of Pt."], "caution": "Some of these results are doubtful; see the notes after them.", "values": {"sites": {"La": {"Vzz_1e21_V_per_m2": -0.08, "asymmetry": 0.0, "Vzz_axis": "along c (towards a neighbouring Pd)", "isotope": "139La", "quadrupole_coupling_size_MHz": 0.393, "highest_NQR_line_MHz": 0.084}, "Pd": {"Vzz_1e21_V_per_m2": -1.84, "asymmetry": 0.0, "isotope": "105Pd", "quadrupole_coupling_size_MHz": 29.4, "highest_NQR_line_MHz": 8.83}, "Ge1": {"Vzz_1e21_V_per_m2": -5.86, "asymmetry": 0.0, "isotope": "73Ge", "quadrupole_coupling_size_MHz": 27.8, "highest_NQR_line_MHz": 4.63}, "Ge2": {"Vzz_1e21_V_per_m2": 10.4, "asymmetry": 0.38, "isotope": "73Ge", "quadrupole_coupling_size_MHz": 49.5, "highest_NQR_line_MHz": 8.16}}}, "structure": {"cell": {"a": 4.536, "c": 9.865}, "sites": [["La", "2a", 0, 0, 0], ["Pd", "2a", 0, 0, 0.3471], ["Ge", "2a", 0, 0, 0.5971], ["Ge", "4b", 0, 0.5, 0.2402]], "relaxed_in": "r²SCAN", "starting_structure": "a calculated one from the Alexandria database"}, "ground_state": {"method": "r²SCAN", "program": "our DFT code", "energy_above_hull_meV_per_atom": 2, "magnetic_order": "none"}, "notes_on_the_results": {"notes": ["At La, a coarser mesh of k-points changes the gradient by 33%.", "At Pd, Ge1 and Ge2, a coarser mesh of k-points may change the gradient by up to a quarter, or by 0.04 × 10²¹ V/m² where it is small."]}, "run_times": {"this_property": ["Our DFT code, r²SCAN single point with electric field gradients, 2 runs (5 atoms): 31 s (2,025 k-points) and 45 s (3,888 k-points) on 4 vCPUs (AMD EPYC)."]}}